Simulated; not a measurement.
{"formula": "Na4SrHg3F12", "space_group": "Im-3", "property": "Bader charges", "method": {"name": "r²SCAN, with Bader's analysis of the density", "program": "our DFT code", "known_error": "In our tests on over 100 crystals, our DFT code's and VASP's mean charges of an element differed by 0.01 e in the median, and by about 0.3 e at most, in perchlorates, where our DFT code's match a calculation with all the electrons."}, "notes": ["A Bader charge is not an oxidation state: in a salt it's usually smaller, and in an alloy it also counts how the atoms share the space.", "Our own script averages the atoms' charges, and gives any maximum of the density on a bond between two like atoms of a non-metal or metalloid to those atoms.", "The values leave out spin–orbit coupling.", "The remaining notes are on the crystal's structure and ground state.", "The gap of a halide in r²SCAN is typically 25 to 35% too narrow, by our tests."], "values": {"mean_charges_e": {"Na": 0.89, "Sr": 1.76, "Hg": 1.27, "F": -0.76}, "mean_basin_volumes_Å3": {"Na": 7.2, "Sr": 17.3, "Hg": 20.8, "F": 14.5}}, "structure": {"cell": {"a": 8.262}, "sites": [["Na", "8c", 0.25, 0.25, 0.25], ["Sr", "2a", 0, 0, 0], ["Hg", "6b", 0, 0.5, 0.5], ["F", "24g", 0, 0.1683, 0.2924]], "relaxed_in": "r²SCAN", "starting_structure": "a calculated one from the Alexandria database"}, "ground_state": {"method": "r²SCAN", "program": "our DFT code", "energy_above_hull_meV_per_atom": 48, "magnetic_order": "none"}, "run_times": {"this_property": ["Our DFT code, r²SCAN single point with Bader charges (20 atoms, 6×6×6 k-mesh): 23 s on 4 vCPUs (Intel Xeon)."]}}